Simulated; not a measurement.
{"formula": "Ba4Ga6O12S", "space_group": "I-43m", "property": "dielectric response", "method": {"name": "r²SCAN perturbation theory, at 0 K", "program": "dft", "known_error": "In our tests against measurements, in r²SCAN, electronic permittivities of main-group and closed-shell compounds were typically 4% too high (65 crystals), and static ones under 20 were 4% off (85, mostly measured at room temperature)."}, "notes": ["The indices and the reflectance, at normal incidence, hold well below the gap and above the vibrations, and the polarisability is by Clausius and Mossotti's relation.", "Tensors have x along a and y in the plane of a and b, and a Born tensor is that of the atom at its site's listed position, with a row for each direction of the field.", "The listed frequencies are harmonic, at Γ and transverse, with each degenerate set given once. Stability away from Γ wasn't calculated.", "The static permittivity is for a cell that keeps its shape, so it leaves out any part from a piezoelectric strain.", "The remaining notes are on the crystal's structure and ground state.", "The gap in r²SCAN is typically 20 to 30% too narrow, by our tests."], "values": {"static_permittivity": 10.7, "electronic_permittivity": 3.03, "ionic_permittivity": 7.68, "refractive_index": 1.74, "principal_refractive_indices": [1.74, 1.74, 1.74], "birefringence": 0.0, "reflectance_below_the_gap": 0.073, "electronic_polarisability_Å3_per_formula_unit": 44.3, "static_permittivity_tensor": [[10.7, 0, 0], [0, 10.7, 0], [0, 0, 10.7]], "electronic_permittivity_tensor": [[3.03, 0, 0], [0, 3.03, 0], [0, 0, 3.03]], "born_charges_e": [{"site": "Ba", "mean": 2.45, "tensor": [[2.45, -0.04, -0.04], [-0.04, 2.45, -0.04], [-0.04, -0.04, 2.45]]}, {"site": "Ga", "mean": 2.71, "tensor": [[2.52, 0, 0], [0, 2.81, 0.08], [0, -0.08, 2.81]]}, {"site": "O", "mean": -2.0, "tensor": [[-2.02, 0.73, -0.01], [0.73, -2.02, -0.01], [0, 0, -1.95]]}, {"site": "S", "mean": -2.13}], "infrared_active_frequencies_cm-1": [59, 86, 129, 171, 228, 257, 299, 431, 473, 718], "permittivity_that_each_adds": [4.28, 0.02, 0.16, 0.92, 0.3, 0.81, 0.2, 0.53, 0.07, 0.4], "other_optical_frequencies_cm-1": [50, 84, 88, 106, 125, 167, 171, 223, 253, 286, 382, 389, 408, 671, 752, 825, 826], "highest_polar_longitudinal_frequency_cm-1": 773}, "structure": {"cell": {"a": 9.729}, "sites": [["Ba", "8c", 0.1849, 0.1849, 0.1849], ["Ga", "12d", 0.25, 0.5, 0], ["O", "24g", 0.1577, 0.1577, 0.4543], ["S", "2a", 0, 0, 0]], "relaxed_in": "r²SCAN", "starting_structure": "a calculated one from the Open Quantum Materials Database"}, "ground_state": {"method": "r²SCAN", "program": "dft", "energy_above_hull_meV_per_atom": 40, "magnetic_order": "none"}, "notes_on_the_results": {"notes": ["Of the 7.68 that the ions add to the mean permittivity, 4.28 comes from the vibration at 59 cm⁻¹ (kinetic energy 53% O, 31% Ba and 15% Ga), 0.92 from that at 171 cm⁻¹ (86% S and 11% Ba) and 0.81 from that at 257 cm⁻¹ (56% O and 42% Ga). The polar vibrations' mean frequency, weighted by what each adds and taken over inverse squares, is 76 cm⁻¹.", "The lowest optical vibration's kinetic energy is 63% Ba, 21% O and 15% Ga, and the highest one's 94% O."]}, "run_times": {"this_property": ["r²SCAN DFPT Γ-point phonons, permittivity and Born charges with their ground state (23 atoms, 32 k-points, further k-points of its own for the field's response): 54 s on 16 vCPUs (AMD EPYC)."]}}